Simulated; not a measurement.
{"formula": "Rb2SnCl6", "space_group": "Fm-3m", "property": "effective masses", "method": {"name": "r²SCAN+rVV10 without spin–orbit coupling or phonons, as the bare bands' conductivity masses, averaged over each edge's carriers at 300 K", "program": "The DFT code and BoltzTraP2 26.3.1", "known_error": "In our tests against HSE06 with spin–orbit coupling, r²SCAN's mean masses were 8% off for the electrons of 12 semiconductors and 13% off for the holes of nine, which were mostly too light."}, "notes": ["The distance to the next band is the least at one k-point, among the states within 0.1 eV of the edge.", "Spin–orbit coupling on its heavy atoms can change the masses markedly.", "Spin–orbit coupling splits a degenerate valence top, and in our tests on nine cubic crystals made the holes' density-of-states mass 1.8 times lighter.", "The remaining notes are on the crystal's structure and ground state.", "The gap of a halide in r²SCAN+rVV10 is typically 25 to 35% too narrow, by our tests."], "structure": {"cell": {"a": 10.018}, "sites": [["Rb", "8c", 0.25, 0.25, 0.25], ["Sn", "4a", 0, 0, 0], ["Cl", "24e", 0.2438, 0, 0]], "relaxed_in": "r²SCAN+rVV10", "starting_structure": "a measured one from the Crystallography Open Database"}, "values": {"electron_mass_mₑ": 0.5, "electron_density_of_states_mass_mₑ": 0.48, "effective_density_of_conduction_states_at_300_K_per_cm3": 8.5e+18, "conduction_bottom_at": "Γ", "distance_to_the_next_conduction_band_eV": 3.53, "hole_mass_mₑ": 2.0, "hole_density_of_states_mass_mₑ": 7.6, "effective_density_of_valence_states_at_300_K_per_cm3": 5.3e+20, "valence_top_at": "Γ", "distance_to_the_next_valence_band_eV": 0.0}, "ground_state": {"method": "r²SCAN+rVV10", "program": "dft", "energy_above_hull_meV_per_atom": 0, "magnetic_order": "none"}, "notes_on_the_results": {"notes": ["Three bands meet at the valence top."]}, "run_times": {"this_property": ["r²SCAN+rVV10 single point with band energies, 2 runs (9 atoms, 4×4×4 k-mesh): 7 s (bands at 16 k-points) and 7 s (bands at 3 k-points) on 4 vCPUs (AMD EPYC).", "r²SCAN+rVV10 single point with band energies, 4 runs (9 atoms, 4×4×4 k-mesh): from 8 s (bands at 84 k-points) to 13 s (bands at 320 k-points) on 16 vCPUs (AMD EPYC), summing to 40 s.", "BoltzTraP2, band interpolation and Boltzmann transport (9 atoms, 7 bands, 224 irreducible k-points): 9 s on 4 vCPUs (AMD EPYC).", "Together these used 12 vCPU-minutes."]}}